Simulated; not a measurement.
{"formula": "Rb3CrS3", "space_group": "P-1", "property": "magnetic ground state among collinear orders", "method": {"name": "r²SCAN+rVV10", "program": "dft", "known_error": "On insulators without a U in our tests, it told rightly whether a magnet has a net moment or is an antiferromagnet in 124 of 135, missed measured ordered moments by 0.4 μB on average, and gave an order to 9 of 22 that really have none. Its competing phases and elements may have used any of our builds. Put on one zero, their energies agreed within 0.13 meV per atom in nine of ten, but about one magnetic run in fifty ended in another state."}, "notes": ["The moments are spins alone, and a site's is that within a sphere whose radius is about 0.4 of its atom's shortest bond.", "A label such as Cr1 counts that element's sites, in the structure's order.", "Without a U, the gap in r²SCAN+rVV10 of a compound with moments on an open d shell can be several times too narrow."], "caution": "Some of these results are doubtful; see the notes after them.", "structure": {"cell": {"a": 7.153, "b": 9.324, "c": 12.571, "alpha": 85.84, "beta": 88.59, "gamma": 87.85}, "sites": [["Rb", "2i", 0.0872, 0.478, 0.138], ["Rb", "2i", 0.1481, 0.8481, 0.7159], ["Rb", "2i", 0.231, 0.1063, 0.9324], ["Rb", "2i", 0.3116, 0.1133, 0.4377], ["Rb", "2i", 0.3136, 0.8355, 0.2158], ["Rb", "2i", 0.4111, 0.4777, 0.6413], ["Cr", "2i", 0.0491, 0.6478, 0.4464], ["Cr", "2i", 0.4419, 0.6563, 0.9424], ["S", "2i", 0.1053, 0.4193, 0.3952], ["S", "2i", 0.1086, 0.2036, 0.6728], ["S", "2i", 0.1602, 0.7625, 0.9766], ["S", "2i", 0.3119, 0.762, 0.4784], ["S", "2i", 0.4128, 0.4224, 0.9003], ["S", "2i", 0.425, 0.1791, 0.1727]], "relaxed_in": "r²SCAN+rVV10", "starting_structure": "a calculated one from the Alexandria database"}, "values": {"magnetic_order": "ferrimagnetic", "kind_of_order_is_decided_in_this_method": true, "net_moment_μB_per_formula_unit": 1.5, "magnetisation_T": 0.084, "site_moments_μB": {"Cr1": 2.59, "Cr2": [2.47, -2.47], "S1": -0.07, "S6": [0.04, -0.04]}, "list_of_orders": [{"order": "parallel spins", "energy_meV_per_magnetic_atom": 0}, {"order": "spins opposed in none of the Cr–Cr pairs at 3.09 Å, all at 6.80 Å and none at 6.90 Å", "energy_meV_per_magnetic_atom": 1.0}, {"order": "spins opposed in none of the Cr–Cr pairs at 3.09 Å, all at 6.80 Å and half at 6.90 Å", "energy_meV_per_magnetic_atom": 1.5}, {"order": "spins opposed in none of the Cr–Cr pairs at 3.09 Å, all at 6.80 Å and all at 6.90 Å", "energy_meV_per_magnetic_atom": 1.6}, {"order": "the ground state's order (spins opposed in half of the Cr–Cr pairs at 3.09 Å, half at 6.80 Å and half at 6.90 Å)", "energy_meV_per_magnetic_atom": 18.1}, {"order": "spins opposed in all of the Cr–Cr pairs at 3.09 Å, all at 6.80 Å and half at 6.90 Å", "energy_meV_per_magnetic_atom": 35}]}, "ground_state": {"method": "r²SCAN+rVV10", "program": "dft", "energy_above_hull_meV_per_atom": 22}, "notes_on_the_results": {"notes": ["By their coarse meshes of k-points, the list's energies can be several meV off.", "The crystal's relaxation moved far from the starting structure.", "The crystal's relaxation began in space group P2_1/c with 28 atoms in the primitive cell, and didn't keep that symmetry.", "Spins are parallel out to 3.08 Å, and opposed in all of the Cr2–Cr2 pairs at 3.25 Å.", "This is the lowest state found from 21 collinear starts. The list's distances and energies, per Cr, are from rougher runs with fewer k-points, on the structure relaxed from parallel spins. With the two compared states relaxed and with the full k-points, this state lies 2.4 meV per Cr below parallel spins. The list leaves out further states, from +1.7 up.", "This order ends lower than in the list, after a relaxation that strains the crystal by up to 2.8% and shifts atoms by up to 0.21 Å."]}}